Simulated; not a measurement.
{"formula": "NbIr3Ga2", "space_group": "P4/mmm", "property": "electric field gradients and quadrupole couplings", "method": {"name": "r²SCAN", "program": "dft", "known_error": "These runs use's own PAW data, which differ from the ground state's."}, "notes": ["The gradients are for atoms at rest. Vzz is the tensor's principal value of largest size. A coupling is the size of eQVzz/h, for the isotope's tabulated quadrupole moment Q (Stone, IAEA, INDC(NDS)-0833, 2021). A site's number counts its element's sites in the structure's order.", "Spin–orbit coupling is left out, which can move the gradients at and beside Ir. In our tests it moved some heavy elements' by next to nothing, and Bi's in Bi₂Se₃ by over half."], "caution": "Some of these results are doubtful; see the notes after them.", "structure": {"cell": {"a": 2.922, "c": 10.167}, "sites": [["Nb", "1a", 0, 0, 0], ["Ir", "1d", 0.5, 0.5, 0.5], ["Ir", "2h", 0.5, 0.5, 0.1887], ["Ga", "2g", 0, 0, 0.3424]], "relaxed_in": "r²SCAN", "starting_structure": "a calculated one from the Alexandria database"}, "values": {"sites": {"Nb": {"Vzz_1e21_V_per_m2": 1.01, "asymmetry": 0.0, "isotope": "93Nb", "quadrupole_coupling_size_MHz": 7.79, "highest_NQR_line_MHz": 1.3}, "Ir1": {"Vzz_1e21_V_per_m2": 7.47, "asymmetry": 0.0, "Vzz_axis": "along c", "isotope": "191Ir", "quadrupole_coupling_size_MHz": 147, "highest_NQR_line_MHz": 73.7}, "Ir2": {"Vzz_1e21_V_per_m2": 5.05, "asymmetry": 0.0, "Vzz_axis": "along c", "isotope": "191Ir", "quadrupole_coupling_size_MHz": 99.6, "highest_NQR_line_MHz": 49.8}, "Ga": {"Vzz_1e21_V_per_m2": -1.28, "asymmetry": 0.0, "isotope": "69Ga", "quadrupole_coupling_size_MHz": 5.29, "highest_NQR_line_MHz": 2.64}}}, "ground_state": {"method": "r²SCAN", "program": "dft", "energy_above_hull_meV_per_atom": 39, "magnetic_order": "none"}, "notes_on_the_results": {"notes": ["At Ir1, a coarser mesh of k-points changes the gradient by 10%.", "At Ir2, a coarser mesh of k-points changes the gradient by 11%.", "By Löwdin's projections in the DFT code, Ir1's d orbitals hold 8.16 electrons, and dxy + dx²−y² − (dxz + dyz)/2 − dz² is −0.03, with z along the axis of Vzz; Ir2's d orbitals hold 8.03 electrons, and dxy + dx²−y² − (dxz + dyz)/2 − dz² is −0.05, with z along the axis of Vzz. These counts move charge from anions to cations, so they compare only between sites with like neighbours, and to about 0.03 electron. A positive imbalance makes Vzz more positive, but uneven p orbitals, which aren't counted, often outweigh it.", "The gradient at Ir1 and Ir2 is less sure than the known error says.", "At Nb and Ga, a coarser mesh of k-points may change the gradient by up to a quarter, or by 0.04 × 10²¹ V/m² where it is small."]}, "run_times": {"this_property": ["r²SCAN single point with electric field gradients (6 atoms, 4,500 k-points): 50 s on 4 vCPUs (Intel Xeon).", "r²SCAN single point with electric field gradients on a coarser k-mesh as a check (6 atoms, 2,312 k-points): 38 s on 4 vCPUs (Intel Xeon).", "r²SCAN single point (6 atoms, 972 k-points): 16 s on 4 vCPUs (AMD EPYC).", "Together these used 6.9 vCPU-minutes."]}}